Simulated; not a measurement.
{"formula": "BaRh2Si9", "space_group": "C2/c", "property": "point defect", "of": {"defect": "Ga on Si's site", "site": ["Si", "8f", 0.0006, 0.3402, 0.5248]}, "method": {"name": "HSE06 supercell at one k-point, with the atoms held where r²SCAN left them after a search in PBEsol, and corrected for its size", "program": "VASP 6.6.1, with our DFT code for the band gap and the permittivities, and pydefect 0.10.1 for the correction"}, "notes": ["This method can miss carriers that trap themselves on low-spin Co in its oxides, so it may miss one on Rh here, and a shallow level may in truth be deep.", "Only the nearest neighbours are listed, so longer bonds may be left out.", "A shallow level's depth isn't the hybrid's own, since the model takes its mass and permittivity from the study in r²SCAN.", "The remaining notes are on the crystal's structure and ground state.", "In an intermetallic compound, boride, carbide or silicide of a transition metal, the gap in r²SCAN can be too wide as well as too narrow."], "caution": "Some of these results are doubtful; see the notes after them.", "structure": {"cell": {"a": 6.235, "b": 21.366, "c": 6.249, "beta": 90.36}, "sites": [["Ba", "4e", 0, 0.1869, 0.25], ["Rh", "4e", 0, 0.569, 0.25], ["Rh", "4e", 0, 0.9318, 0.25], ["Si", "4e", 0, 0.7504, 0.25], ["Si", "8f", 0.0006, 0.3402, 0.5248], ["Si", "8f", 0.1264, 0.0435, 0.1113], ["Si", "8f", 0.128, 0.4555, 0.3889], ["Si", "8f", 0.2267, 0.159, 0.7528]], "relaxed_in": "r²SCAN", "starting_structure": "a calculated one from the Materials Project"}, "values": {"host_band_gap_eV": 0.34, "stable_charges": [0, -1], "transition_levels": [{"charges": "0/-1", "above_valence_band_eV": 0.0, "below_conduction_band_eV": 0.34, "kind": "shallow acceptor"}]}, "ground_state": {"method": "r²SCAN", "program": "our DFT code", "energy_above_hull_meV_per_atom": 11, "magnetic_order": "none"}, "notes_on_the_results": {"notes": ["Charges from +1 to −1 were calculated, in a supercell of 96 atoms whose images lie 12.5 Å apart. There, at one mean-value k-point, away from Γ, VASP relaxed ten defect structures with PBEsol, and then, with r²SCAN, the best at each charge that the defect held. A relaxation stops, often at its first step in the second functional, once it is predicted to gain under 4 meV more in the first or 8 meV in the second, and that gain is counted. One that runs out of steps may have up to 50 meV left. The size correction (after Kumagai and Oba) uses a static permittivity of 30 to 45 by axis, from our DFT code's perturbation theory with r²SCAN. That functional gives this crystal a direct gap of only 0.30 eV, so the permittivity is a rough one, from a coarse k-mesh that avoids the points of high symmetry. Of three sites it is on the one that is lowest at a charge of −1, by 0.00 and 0.08 eV in PBEsol. Its other charges were started only there, and on another site its levels may differ. Of the five sites that Si has, only three were calculated.", "VASP then ran HSE06 on two of the defect's structures and on the perfect cell, with the atoms held. Those are the states that were stable in r²SCAN or might become so, and the hybrid hasn't tested any other charge. The valence-band top is the perfect cell's highest level, moved by r²SCAN's step from its k-point to the true top, and the gap of 0.3 eV is HSE06's by our DFT code.", "As the Fermi level rises through the gap, the defect's charge goes from 0 to −1. (0/−1) is shallow: no deeper state of its hole was found, and a hydrogen-like model with a calculated band mass of 0.33 free-electron masses binds it by under 0.01 eV. No positive state was found to be stable in the gap.", "Counting from the valence-band top, the study from r²SCAN's energies, in the same gap, has (0/−1) shallow, under 0.01 eV from the valence-band top by a hydrogen-like model.", "At a charge of −1, it has 5 Si at 2.44 to 2.82 Å and 1 Rh at 2.53 Å, where Si had 5 Si at 2.39 to 2.81 Å and 1 Rh at 2.40 Å.", "In HSE06 some of the charge is in a band at a charge of 0, so that state is left out.", "These further numbers aren't settled. A state at a charge of 0 isn't counted, since some of the charge is in a band. If it is counted, then by HSE06's own states, at 0 and −1, (0/−1) lies 0.08 eV above the valence-band top. The energy of so spread a hole depends on the cell. At its one k-point, the perfect crystal's highest filled level lies 0.13 eV below the valence-band top, and the hole gains up to 0.08 eV by exchange with itself."], "on_the_method": {"known_error": "Only two deep acceptors' levels were checked, which were 0.06 and 0.13 eV deeper than measured."}}, "run_times": {"this_property": ["Our DFT code, r²SCAN single point (24 atoms, 24 k-points): 6 s on 4 vCPUs (AMD EPYC 9R45).", "Our DFT code, HSE06 single point with band energies, 3 runs (24 atoms, 36 k-points): from 2.4 min (bands at 5 k-points) to 3.9 min (bands at 10 k-points) on 32 vCPUs, summing to 8.8 min.", "Our DFT code, r²SCAN single point with band energies (24 atoms, 48 k-points, bands at 4 k-points): 24 s on 4 vCPUs (Intel Xeon Platinum 8375C).", "Our DFT code, r²SCAN DFPT permittivity and Born charges with their ground state (24 atoms, 36 k-points): 35 min on 4 vCPUs (Intel Xeon).", "Our DFT code, r²SCAN DFPT Γ-point phonons with their ground state (24 atoms, 36 k-points): 3.8 min on one H100 GPU.", "pydefect, finite-size charge corrections, 10 runs: 2 to 4 s each on 4 vCPUs, summing to 26 s.", "Its runs, timed or not, include those on the perfect crystal, and the semilocal search for the defect's structures."]}}